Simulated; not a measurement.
{"step": "TiF4* → TiF3* + F*", "covered_by": "CH3CH(CH2)CH3*, 5 in the cell, or 3.7 a nm²", "abbreviations": {"CH3CH(CH2)CH3": "isobutyl, C4H9"}, "face": "γ-TiAl(110)", "about": "Part of a network of reactions for the thermal atomic layer deposition of TiAl on itself. The slab was cut from the crystal at rev-vdW-DF2's lattice (a = 2.808, c = 4.064 Å), and is 8.4 Å thick, with its lowest 57% of atoms held and Al outermost. Its indices are those of the usual four-atom cell, whose a is √2 times that one. In rev-vdW-DF2 it had the lowest surface energy, by only 1 to 3%, of 8 endings of 5 low-index faces that aren't polar, each in its smallest cell, at chemical potentials midway between those of the film's equilibria with its two neighbouring solids. In rev-vdW-DF2's tests of this slab with Cl, CO and an adatom, a finer k-mesh than the energies' moved an energy of adsorption by up to 0.02 eV (1.3%), a wider cell (where the site was the same) by 0.02 eV (1.4%), and more held layers by 0.09 eV (6.0%), where the percentages are of those energies' mean size. The film is taken to be this form of the crystal, though it may grow in another, or be amorphous. The clean slab has no moment in rev-vdW-DF2, but r²SCAN+rVV10 has a magnetic state that is 5 meV an atom lower, which isn't used.", "method": "Plane-wave PAW DFT in our DFT code. rev-vdW-DF2 made the structures and vibrations, from starts that learned potentials proposed, and r²SCAN+rVV10, optB88-vdW and RPBE are single points on those structures. optB88-vdW is close kin to rev-vdW-DF2, so their agreement shows little. RPBE has no dispersion, so it binds large fragments too weakly, to the slab and to each other. A star marks what is adsorbed. Energies are electronic, with no zero-point energy unless they say so. PET-MAD ran with D3 dispersion. The slab is Al48Ti36, with its lowest 48 atoms held, in a cell of 1.37 nm² by 27.5 Å, with a dipole correction. Its k-mesh is 2×2 shifted for structures and 3×3 for energies, which are extrapolated from a Gaussian smearing of 0.2 eV. Each energy had a search for lower electronic states. rev-vdW-DF2's also tested for a magnet, and the other methods have spin only where it found one. In a bond or a structure the slab's atoms are marked (s) and the layer's (l), and z is from the slab's highest atom under the layer alone. Atoms count as bonded within 1.22 times the sum of their covalent radii plus 0.1 Å, and hollows of different stacking aren't told apart. Wavenumbers are with the slab held still, so by the reduced mass the stretch of a bond to one of its atoms is too low, by up to about half where that atom is much the lighter. The layer is held still too, so the stretch of a heavy atom's bond to one of its light atoms can be several times too low. The layer's copies are spectators, and whatever the equation names is added to them. Every structure has that same count, which stay whole on the slab but are arranged anew, and its energy is taken against the layer alone, as its own search arranged it, which needn't be the lowest way. What is added can squeeze the spectators into the rest of a small cell, which can cost more than on a wide face at this coverage. Only a metal atom that is added, bare or in a complex, may bond to spectators, and not if one of its ligands is their like. Any other bond to one counts as another species, and so as another step. Whether such a layer would form, or last at a process's temperature, isn't tested here. Each reactant and product is at its lowest found, in a cell of its own with the whole layer. But TiF4* was sought by landing the free molecule, so a lower form may lie behind a barrier. A path may pass through such a form, and the values still count from the given one.", "the_layer_alone_in_rev-vdW-DF2": {"copies_by_their_bonds": {"C to 1 Al": 4, "C to 1 Al; C to 1 Al and 2 Ti; H to 1 Ti (×2)": 1}, "it_rebuilds_the_face": "It moves atoms of the slab by up to about 1.4 Å."}, "search": "The learned potential PET-MAD began 18 scans and 40 guesses with the bonds half made, tried tops in 64 further arrangements of the spectators, and refined the lowest. DFT tried 3 of its lowest paths, and a lower one may exist. Moves between sites, of the spectators too, are taken to be faster than the step.", "known_errors": ["Against 15 barriers of small molecules on Ru, Rh, Ir and NiAl, derived from measurements (three are those of functionals that match molecular beams, one of them RPBE), the mean absolute error was 0.41 eV (46% of the mean size) in rev-vdW-DF2, 0.50 (55%) in r²SCAN+rVV10, 0.35 (39%) in optB88-vdW and 0.16 (18%) in RPBE. On average rev-vdW-DF2 put the 7 from the gas 0.56 eV (77%) too low, the 5 splittings on the surface 0.29 eV (31%) too low and the 3 recombinations 0.28 eV (22%) too high. In rev-vdW-DF2, 29 differences between them of over 0.2 eV (0.87 on average) were 58% off, and 86% had the right sign. So rev-vdW-DF2 missed our pass mark (0.2 eV and 25%, with differences under 50% off and 85% right in sign). RPBE met it. Trends between faces are barely tested. No measured case had a halogen, a precursor or a large ligand, or was on Mo or a silicide.", "In all 26 whole reactions that were checked against tabulated enthalpies (of metal halides, carbonyls and RuO₄), all four methods put the way from the gaseous precursor to the film too far uphill, by a mean 1.6 to 1.9 eV a molecule (47% to 57% of the mean size). Their spread doesn't show this error, and how it's shared among the steps is unknown.", "That check is of clean faces. Among spectators only two values were checked, water's binding among O on Ru and CO's barrier to burning among O on Rh (with 0.44 of a layer, against the measured 0.5), and the mean absolute error was 0.18 eV (20% of the mean size) in rev-vdW-DF2, 0.33 (37%) in r²SCAN+rVV10, 0.18 (21%) in optB88-vdW and 0.27 (30%) in RPBE. These are too few for a pass.", "A lower arrangement may exist. A fragment that is no step's reactant has seldom had such a start.", "Of 161 random states and tops on covered faces, a search twice as long from another seed found one lower by over 0.1 eV for 29 (18%), by 1.12 eV at most, and only a higher one for 25. It found one for 1 of the 2 that had none.", "In 14 random cases with no spin in the narrower cells, VASP's r²SCAN+rVV10 gave the saddles' heights over their two ends within 0.008 eV of this program's on average (1.0% of their mean size), and 0.04 eV at worst."], "outcome": "The top is a saddle that was converged on DFT's forces, with a negative curvature along its mode. DFT relaxations from its two sides gave the structures before and after it. Those could stop at 0.05 eV/Å, so either may be a shelf and no true minimum.", "top_above_the_reactants_eV": {"covered": {"rev-vdW-DF2": 0.84, "r²SCAN+rVV10": 0.91, "optB88-vdW": 0.86, "RPBE": 1.04, "range": "0.20 eV, 22% of their mean size (0.07 eV without RPBE)"}, "clean": {"rev-vdW-DF2": 1.06, "r²SCAN+rVV10": 1.24, "optB88-vdW": 1.08, "RPBE": 1.0}}, "top_above_the_free_molecule_eV": {"covered": {"rev-vdW-DF2": -0.95, "r²SCAN+rVV10": -1.39, "optB88-vdW": -1.18, "RPBE": 0.92, "range": "2.31 eV, 208% of their mean size (0.44 eV without RPBE)", "signs": "differ, but only by RPBE's"}, "clean": {"rev-vdW-DF2": -1.44, "r²SCAN+rVV10": -1.65, "optB88-vdW": -1.58, "RPBE": -0.49}}, "rise_of_the_top_from_the_clean_face_eV": {"rev-vdW-DF2": 0.49, "r²SCAN+rVV10": 0.27, "optB88-vdW": 0.4, "RPBE": 1.41, "range": "1.14 eV, 177% of their mean size (0.22 eV without RPBE)", "signs": "agree"}, "rates": {"about": "By transition-state theory, at kT/h over the highest in free energy of the top and the two sides, with no tunnelling, diffusion or count of equivalent paths. Where two fragments meet, a constant is per site, and is to be multiplied by both coverages. The adsorbate's atoms vibrate harmonically on a rigid slab, with imaginary modes and those under 50 cm⁻¹ raised to that, which understates the entropy of what is loosely bound. They leave out the layer's own vibrations and the entropy of its arrangements. The products apart have no energy here, so no rise to them is counted.", "°C": [200, 300, 400], "forward": {"rev-vdW-DF2_zero_point_change_to_the_top_eV": -0.03, "rev-vdW-DF2_prefactor_over_the_top_at_300_°C_per_s": "1.0e+13", "log10_rate_constant_per_s": {"rev-vdW-DF2": [4.3, 5.8, 6.9], "r²SCAN+rVV10": [3.6, 5.2, 6.4], "optB88-vdW": [4.0, 5.6, 6.8], "RPBE": [2.1, 4.1, 5.4], "range": [2.2, 1.7, 1.5], "range_without_RPBE": [0.7, 0.6, 0.5]}}, "from_the_gas": {"about": "Of an ideal gas that is trapped at every collision, and then either leaves or takes this step, on 15 sites a nm². It assumes a free way to where the path begins, which may be a ready hole in the layer, so the real chance may be orders of magnitude lower.", "collisions_per_site_and_s_at_10_Pa": [7300.0, 6600.0, 6100.0], "log10_chance_per_collision_if_the_way_in_is_free": {"rev-vdW-DF2": [0.0, 0.0, 0.0], "r²SCAN+rVV10": [0.0, 0.0, 0.0], "optB88-vdW": [0.0, 0.0, 0.0], "RPBE": [-15.1, -13.3, -11.9], "range": [15.1, 13.3, 11.9], "range_without_RPBE": [0.0, 0.0, 0.0]}}}, "in_rev-vdW-DF2": {"apart": {"TiF4*": "Ti to 4 Al and 1 Ti; F to 1 Al (×4)"}, "along_the_path": {"before": {"eV_against_the_top_on_the_structures_mesh": -0.75, "parting_Ti1–F5_Å": 2.0, "bonded": "Ti to 4 Al and 1 Ti; F to 1 Al (×4)"}, "top": {"eV_against_the_top_on_the_structures_mesh": 0.0, "parting_Ti1–F5_Å": 3.27, "bonded": "Ti to 4 Al and 1 Ti; F to 1 Al (×4)"}, "after": {"eV_against_the_top_on_the_structures_mesh": -0.59, "parting_Ti1–F5_Å": 4.18, "bonded": "Ti to 4 Al and 1 Ti; F to 1 Al (×3); F to 1 Al and 2 Ti"}}, "at_the_top": {"bonds_to_the_slab_Å": {"Ti1–Ti(s)": [2.6], "Ti1–Al(s)": [2.77, 2.81, 2.84, 2.91], "F2–Al(s)": [1.87], "F3–Al(s)": [1.89], "F4–Al(s)": [1.89], "F5–Al(s)": [1.74]}, "own_bonds_Å": {"Ti1–F2": 1.99, "Ti1–F3": 1.97, "Ti1–F4": 1.98}, "bader_charge_e": -2.3, "bader_charges_e": {"Ti1": 1.13, "F2": -0.85, "F3": -0.84, "F4": -0.84, "F5": -0.9}, "work_function_eV": {"the_layer_alone": 4.2, "with_it": 4.17}, "wavenumbers_cm-1": "26i 105 128 164 166 198 215 218 275 297 316 425 445 481 494", "to_the_nearest_spectators_Å": ["Ti1–H(l) 2.29", "F3–H(l) 2.37", "F4–C(l) 2.95"], "structure_Å": "Ti1 0.00 0.00 0.60; F2 1.46 -1.26 1.09; F3 -1.53 1.13 1.12; F4 1.34 1.37 1.09; F5 -3.14 -0.90 0.47; Ti(s) -0.05 0.03 -2.00; Al(s) 2.10 -1.36 -0.66; Al(s) -2.10 -1.43 -0.83; Al(s) 1.95 1.47 -0.70; Al(s) -2.07 1.47 -0.66; H(l) -1.01 -1.86 1.48; H(l) -2.08 3.30 1.90; C(l) 3.50 3.00 2.28"}}, "doubts": ["The barrier to getting through the layer from the gas has no estimate here, and may be what limits this step."], "notes_on_the_results": {"doubts": ["TiF4*, with the layer, moves an atom of the slab by about 1.65 Å, so it doesn't simply lie on the face as that was cut.", "The top, with the layer, moves an atom of the slab by about 1.54 Å, so it doesn't simply lie on the face as that was cut."]}, "run_times": ["a search for a fragment's layers with the learned potential PET-MAD (214 atoms): 9,742 s on 16 vCPUs (AMD EPYC).", "anneals by molecular dynamics, and relaxations with a learned potential, and not DFT (149 atoms): 112 s on one shared H100.", "relaxations with a learned potential, and not DFT (149 atoms): 2 s on one shared H100.", "rev-vdW-DF2 relaxation of a slab in our DFT code, 5 runs (149 atoms): 133 to 386 s each on 16 vCPUs (AMD EPYC).", "rev-vdW-DF2 single point on a slab in our DFT code, with a search for lower electronic states, 3 runs (149 to 154 atoms): 248 to 705 s each on 16 vCPUs (AMD EPYC, Intel Xeon).", "a search for a fragment's poses with the learned potential PET-MAD (89 atoms): 943 s on 16 vCPUs (AMD EPYC).", "a search for a step's saddles with the learned potential PET-MAD, 2 runs (89 to 154 atoms): 727 to 3,080 s each on 16 vCPUs (AMD EPYC, Intel Xeon).", "a search for a fragment's poses among spectators with the learned potential PET-MAD (154 atoms): 5,579 s on 16 vCPUs (Intel Xeon).", "rev-vdW-DF2 search for a saddle and its ends in our DFT code, with the learned potential PET-MAD choosing the steps (154 atoms): 1,158 s on 16 vCPUs (AMD EPYC).", "r²SCAN+rVV10 single point on a slab in our DFT code, with a search for lower electronic states, 2 runs (149 to 154 atoms): 266 to 720 s each on 16 vCPUs (AMD EPYC, Intel Xeon).", "optB88-vdW single point on a slab in our DFT code, with a search for lower electronic states, 2 runs (149 to 154 atoms): 78 to 98 s each on 16 vCPUs (AMD EPYC, Intel Xeon).", "RPBE single point on a slab in our DFT code, with a search for lower electronic states, 2 runs (149 to 154 atoms): 63 to 89 s each on 16 vCPUs (AMD EPYC, Intel Xeon).", "rev-vdW-DF2 force constants of an adsorbate by finite differences in our DFT code (154 atoms): 1,658 s on 16 vCPUs (Intel Xeon)."]}